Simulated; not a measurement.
{"formula": "CuInTe2", "space_group": "I-42d", "property": "the elastic constants, and the bulk, shear and Young's moduli", "method": {"name": "small strains, starting from the crystal as relaxed in rev-vdW-DF2", "program": "VASP 6.6.1", "run_in": "rev-vdW-DF2", "as_run": ["VASP strained the relaxed crystal, in rev-vdW-DF2."], "in_general": "The cell is strained slightly along each independent direction, its atoms are relaxed, and the elastic constants are read from the stresses, in the ground state's own method and magnetic order. The moduli are Hill's means for a dense polycrystal at 0 K. They say how a perfect crystal gives at first, and nothing of when it yields or breaks. Our DFT code, VASP or ABINIT gives the forces and stresses, and our own scripts fit the constants to them. Outside our DFT code they also relax the atoms, and they correct VASP's stress for its cutoff."}, "notes": ["VASP strained the relaxed crystal, in rev-vdW-DF2."], "values": {"bulk_modulus_in_GPa": 45, "shear_modulus_in_GPa": 19, "Young's_modulus_in_GPa": 49}, "structure": {"cell": {"a": 6.252, "c": 12.551}, "sites": [["Cu", "4a", 0, 0, 0], ["In", "4b", 0, 0, 0.5], ["Te", "8d", 0.2142, 0.25, 0.125]], "relaxed_in": "rev-vdW-DF2", "starting_structure": "a measured one from the Crystallography Open Database"}, "notes_on_the_results": {"notes": ["Elastic constants in GPa (atoms relaxed under strains of about 2%, x along a and y in the plane of a and b): C₁₁ = 60.7, C₁₂ = 38.4, C₁₃ = 37.5, C₃₃ = 60.6, C₄₄ = 25.7, C₆₆ = 26.4.", "A polycrystal, by Hill's mean: bulk modulus 45.4 GPa, shear modulus 18.7 GPa, Young's modulus 49.3 GPa, Poisson's ratio 0.32."]}, "run_times": {"this_calculation": ["The learned potential PET-OMat, finite-difference Hessian to precondition DFT's relaxation, 4 runs (8 atoms): 8 to 9 s each on 4 vCPUs (Intel Xeon), summing to 34 s.", "VASP, rev-vdW-DF2 relaxation in a fixed cell for the elastic constants, 4 runs (8 atoms, 11×11×11 k-mesh): from 9.8 min (2 steps) to 39 min (3 steps) on 16 vCPUs, summing to 94 min.", "Together these used 25 vCPU-hours."]}}